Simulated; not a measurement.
{"material": "amorphous Zr₄₂Hf₂₄Al₁₈Ta₁₆ oxide", "family": "amorphous high-κ oxides", "design": {"base": "Zr", "second": "Al", "second_percent": 18, "third": "Ta", "third_percent": 16, "fourth": "Hf", "fourth_percent": 24, "nitrogen": 0}, "nominal_atomic_percent": {"Al": 6.02, "Hf": 8.03, "O": 66.56, "Ta": 5.35, "Zr": 14.05}, "method": "One cell of this glass, which learned potentials quenched from the melt and DFT then relaxed. One cell's values scatter about the glass's. Springs kept the hot anions from pairing. So fast a quench leaves more disorder than a real glass has, and the composition may really crystallise or unmix. VASP then calculated the cells in r²SCAN+rVV10 at one k-point, without spin. A cell counts as relaxed if no force is over 0.15 eV/Å. A learned potential proposes how the ions follow a strain or a field, and directions in which it slides are pinned. That can leave one cell's modulus a fifth too high. The moduli are Voigt's averages, an upper bound. Neighbours are counted within 1.32 times the cation's usual distance to its three nearest anions, and their means are over the cations. The mean bond length averages each kind of bond's median. The formation energy is from the elements' crystals and molecules, whose runs had their own cutoff and k-meshes, with no correction. The electrons' responses are plain r²SCAN's. The spectrum is of independent electrons on a finer mesh, with the empty bands raised by HSE06's shift. Tauc's line is fitted where α is 30,000 to 200,000 per cm, and no gap is given where it ends well below the cells' lowest transitions. The index is at 633 nm, from ε∞ in a finite field, with that spectrum's dispersion.", "check_against_measurements": {"summary": "Against measurements on dense films and bulk glasses of oxides and oxynitrides, this method's mean error, and its root-mean-square error in a change, were: density 1% low and 5% (45 cases); Young's modulus 18% low and 21% (29 cases); index 1% high and 3% (34 cases); dielectric constant κ 3% low and 37% (76 cases); Tauc gap 13% low and 23% (31 cases, and 1 with no value). Over amorphous materials of all sorts, they were 1% high and 2% for 50 bond lengths, and 1% high and 13% for 53 coordination numbers. No formation energy or thermal conductivity was compared.", "properties": {"density": {"bar": "met", "least_change_taken_as_resolved": "12%"}, "Young's modulus": {"bar": "missed, with an error in a change of 21% (23% among films), against a bar of 11% and 64% for predicting no change", "least_change_taken_as_resolved": "26%"}, "refractive index": {"bar": "missed, with an error in a change of 4.1% among films, against a bar of 3.5% and 19% for predicting no change", "least_change_taken_as_resolved": "7%"}, "dielectric constant κ": {"bar": "missed, with an error in a change of 37% (45% among films), against a bar of 15% and 90% for predicting no change", "least_change_taken_as_resolved": "57%"}, "Tauc gap": {"bar": "missed, with an error in a change of 23%, against a bar of 9% and 39% for predicting no change", "least_change_taken_as_resolved": "26%"}, "mean bond length": {"bar": "missed, with an error in a change of 2.7% among films, against a bar of 2% and 22% for predicting no change", "least_change_taken_as_resolved": "4%"}, "mean coordination number": {"bar": "missed, with an error in a change of 13% (15% among films), against a bar of 10% and 69% for predicting no change", "least_change_taken_as_resolved": "17%"}}}, "known_limit": "In the comparison with measurements, five of nine films with much La or Zr had a calculated κ of 1.6 to 1.8 times the measured one, though two of LaLuO₃ had a third too little. So a rise in κ that comes from adding either may not be real.", "atoms_in_the_cell": {"Al": 5, "Hf": 8, "O": 64, "Ta": 5, "Zr": 14}, "density_g_per_cm3": 6.727, "youngs_modulus_gpa": 137.605, "mean_coordination": 6.219, "mean_bond_length_angstrom": 2.07, "formation_energy_ev_per_atom": -3.508, "static_dielectric_constant": 19.539, "refractive_index": 2.103, "tauc_gap_ev": 5.071, "bulk_modulus_gpa": 123.074, "shear_modulus_gpa": 52.375, "electronic_dielectric_constant": 4.28, "hse06_gap_between_levels_at_gamma_ev": 4.821, "failures": [], "structure_from_the_learned_potential": {"cubic_cell_side_angstrom": 10.571, "positions_angstrom": {"Al": [[1.726, 5.6, 4.346], [5.092, 4.269, 4.91], [3.738, 7.605, 0.788], [5.804, 10.052, 0.984], [10.55, 7.689, 4.96]], "Hf": [[8.376, 5.282, 1.254], [5.435, 2.066, 7.027], [2.535, 2.444, 5.977], [10.323, 1.424, 7.706], [3.566, 0.005, 8.951], [0.408, 3.178, 3.194], [2.296, 8.258, 7.184], [7.853, 5.338, 4.454]], "O": [[4.869, 6.734, 10.33], [7.746, 5.585, 9.961], [8.504, 5.399, 6.411], [0.62, 6.125, 5.763], [10.113, 5.282, 8.24], [8.787, 10.57, 8.316], [2.025, 1.768, 3.853], [9.394, 8.179, 6.42], [3.108, 2.976, 1.235], [1.169, 3.3, 7.468], [4.123, 6.922, 2.41], [9.368, 2.798, 6.547], [4.182, 8.791, 7.976], [6.904, 1.517, 3.355], [6.27, 3.08, 8.61], [1.716, 9.994, 2.637], [4.225, 3.634, 6.293], [7.372, 6.532, 2.516], [6.92, 9.416, 10.278], [7.685, 3.104, 0.548], [9.058, 6.891, 4.244], [5.641, 0.539, 8.475], [10.082, 6.407, 1.093], [5.448, 4.33, 0.985], [1.786, 6.92, 8.446], [4.546, 8.962, 4.494], [1.902, 9.924, 8.213], [9.582, 7.583, 9.242], [0.73, 1.592, 9.439], [6.889, 0.913, 6.051], [8.988, 8.66, 1.461], [3.705, 4.345, 9.331], [9.78, 3.865, 1.724], [1.666, 4.723, 2.713], [0.524, 9.304, 0.237], [10.001, 9.087, 3.723], [1.171, 8.938, 5.621], [7.3, 8.417, 7.838], [6.153, 6.278, 8.156], [5.987, 1.246, 0.689], [2.055, 7.153, 0.706], [9.428, 0.322, 5.871], [7.223, 9.248, 4.928], [4.27, 1.137, 5.519], [8.957, 2.491, 8.962], [4.325, 0.648, 2.635], [0.912, 4.186, 10.231], [0.812, 1.873, 1.587], [1.243, 7.168, 3.611], [3.407, 1.822, 7.998], [8.821, 0.757, 0.329], [6.699, 3.521, 5.399], [7.482, 4.064, 2.853], [4.922, 3.465, 3.284], [5.862, 6.011, 4.847], [1.209, 0.995, 6.238], [2.942, 0.873, 0.065], [3.272, 7.079, 5.808], [3.528, 5.229, 4.229], [9.487, 4.066, 4.478], [1.338, 3.9, 5.087], [9.853, 1.523, 3.761], [6.347, 9.471, 2.524], [4.366, 9.219, 0.21]], "Ta": [[6.344, 2.794, 1.94], [2.59, 1.014, 1.974], [10.408, 4.485, 6.523], [4.384, 7.149, 4.355], [8.2, 9.557, 6.562]], "Zr": [[3.643, 4.65, 2.162], [8.005, 8.381, 3.122], [7.307, 1.414, 9.571], [5.577, 0.113, 4.269], [0.641, 0.049, 4.484], [8.282, 2.098, 4.936], [0.502, 8.185, 1.91], [2.394, 2.935, 9.728], [9.937, 2.483, 0.199], [0.641, 6.208, 9.866], [8.305, 6.474, 8.11], [5.688, 8.141, 9.085], [5.604, 4.844, 9.515], [9.268, 9.412, 10.179]]}}, "structure_relaxed_by_dft": {"cubic_cell_side_angstrom": 10.559, "positions_angstrom": {"Al": [[1.749, 5.613, 4.373], [5.085, 4.264, 4.901], [3.729, 7.601, 0.787], [5.778, 10.045, 0.989], [10.527, 7.685, 4.954]], "Hf": [[8.367, 5.277, 1.252], [5.434, 2.071, 7.018], [2.541, 2.447, 5.968], [10.318, 1.406, 7.698], [3.54, 0.008, 8.923], [0.411, 3.201, 3.189], [2.286, 8.239, 7.169], [7.844, 5.33, 4.453]], "O": [[4.857, 6.727, 10.319], [7.734, 5.584, 9.949], [8.487, 5.379, 6.403], [0.609, 6.133, 5.763], [10.097, 5.288, 8.23], [8.788, 10.548, 8.306], [2.043, 1.79, 3.836], [9.372, 8.159, 6.415], [3.111, 2.966, 1.242], [1.173, 3.297, 7.475], [4.124, 6.936, 2.411], [9.374, 2.783, 6.533], [4.161, 8.781, 7.946], [6.91, 1.498, 3.353], [6.259, 3.074, 8.603], [1.712, 9.983, 2.633], [4.22, 3.641, 6.291], [7.351, 6.511, 2.514], [6.905, 9.424, 10.267], [7.69, 3.101, 0.545], [9.054, 6.876, 4.224], [5.62, 0.529, 8.458], [10.069, 6.392, 1.088], [5.457, 4.318, 0.981], [1.809, 6.913, 8.457], [4.543, 8.95, 4.553], [1.872, 9.92, 8.18], [9.564, 7.579, 9.232], [0.726, 1.583, 9.434], [6.894, 0.904, 6.062], [8.978, 8.625, 1.448], [3.692, 4.348, 9.324], [9.769, 3.87, 1.724], [1.675, 4.73, 2.718], [0.543, 9.283, 0.234], [9.976, 9.079, 3.718], [1.158, 8.935, 5.613], [7.272, 8.423, 7.821], [6.141, 6.285, 8.139], [5.984, 1.244, 0.695], [2.054, 7.125, 0.719], [9.426, 0.316, 5.86], [7.213, 9.236, 4.915], [4.272, 1.148, 5.508], [8.944, 2.475, 8.942], [4.325, 0.615, 2.629], [0.899, 4.179, 10.221], [0.81, 1.877, 1.587], [1.251, 7.167, 3.612], [3.394, 1.823, 7.973], [8.806, 0.752, 0.341], [6.685, 3.503, 5.395], [7.498, 4.044, 2.864], [4.933, 3.455, 3.274], [5.862, 6.0, 4.851], [1.211, 1.006, 6.219], [2.935, 0.874, 0.056], [3.216, 7.029, 5.776], [3.55, 5.209, 4.208], [9.483, 4.066, 4.478], [1.342, 3.913, 5.094], [9.856, 1.533, 3.758], [6.321, 9.438, 2.518], [4.354, 9.21, 0.192]], "Ta": [[6.352, 2.786, 1.943], [2.583, 1.02, 1.971], [10.396, 4.477, 6.519], [4.379, 7.139, 4.349], [8.183, 9.555, 6.554]], "Zr": [[3.643, 4.649, 2.148], [7.989, 8.365, 3.113], [7.294, 1.398, 9.562], [5.567, 0.104, 4.266], [0.642, 0.054, 4.475], [8.278, 2.091, 4.927], [0.505, 8.167, 1.915], [2.382, 2.932, 9.706], [9.919, 2.482, 0.201], [0.63, 6.197, 9.854], [8.289, 6.481, 8.091], [5.676, 8.151, 9.072], [5.591, 4.849, 9.498], [9.267, 9.406, 10.174]]}}, "run_times": ["melt and quench on the learned potential PET-MAD-S 1.6 (with VASP's single points, to correct its pressure), 6 runs (96 to 102 atoms): 5,895 to 7,070 s each on 4 vCPUs (AMD EPYC).", "r²SCAN+rVV10 relaxation in VASP, 6 runs (96 to 102 atoms): 231 to 1,162 s each on 16 vCPUs (AMD EPYC, Intel Xeon).", "r²SCAN response to a field in VASP, 4 runs (96 to 102 atoms): 1,401 to 2,104 s each on 16 vCPUs (AMD EPYC, Intel Xeon).", "r²SCAN+rVV10 force constants in VASP, 4 runs (96 to 102 atoms): 297 to 579 s each on 16 vCPUs (AMD EPYC, Intel Xeon).", "r²SCAN+rVV10 elastic constants in VASP, 5 runs (96 to 102 atoms): 488 to 1,170 s each on 16 vCPUs (AMD EPYC, Intel Xeon).", "HSE06 levels in VASP, 4 runs (96 to 102 atoms): 140 to 292 s each on 16 vCPUs (AMD EPYC, Intel Xeon).", "r²SCAN optical spectrum in VASP, 4 runs (96 to 102 atoms): 431 to 853 s each on 16 vCPUs (AMD EPYC, Intel Xeon).", "r²SCAN+rVV10 elastic constants in VASP, with no result: 878 s on 16 vCPUs (Intel Xeon)."]}